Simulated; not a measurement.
{"formula": "CsK4ReO6", "space_group": "C2/m", "property": "refractive index and optical absorption", "method": {"name": "r²SCAN by independent particles, moved to HSE06's gap, without excitons, local fields, phonons or spin–orbit coupling", "program": "dft", "known_error": "In our tests on 54 crystals with direct gaps over 1.2 eV, it missed the refractive index measured below the gap by 3% on average, while Abbe numbers were about a quarter too high, and absorption near the edge was often only half the measured."}, "notes": ["If p, d or f levels of Re form a band edge, spin–orbit coupling mixes them, which can brighten a weak or forbidden transition, though not one that parity forbids, and can shrink the spread between polarisations.", "The onsets share the error of HSE06's gap. In our tests on 25 oxides of early transition metals to which it gave 2 to 4 eV, HSE06 missed the measured gap, mostly an edge of absorption, by 0.4 eV on average, and was usually too wide.", "Coordinates of k are in the reciprocal axes of the conventional cell.", "The remaining notes are on the crystal's structure and ground state.", "The gap in r²SCAN is typically 20 to 30% too narrow, by our tests."], "caution": "Some of these results are doubtful; see the notes after them.", "structure": {"cell": {"a": 6.487, "b": 10.853, "c": 6.292, "beta": 106.09}, "sites": [["Cs", "2a", 0, 0, 0], ["K", "4g", 0, 0.3413, 0], ["K", "4h", 0, 0.1662, 0.5], ["Re", "2d", 0, 0.5, 0.5], ["O", "4i", 0.3164, 0, 0.6891], ["O", "8j", 0.1708, 0.3763, 0.6779]], "relaxed_in": "r²SCAN", "starting_structure": "a calculated one from the Open Quantum Materials Database"}, "values": {"refractive_index_at_long_wavelengths": 1.93, "electronic_permittivity": 3.73, "refractive_index_at_589_nm": 2.01, "refractive_index_at_589_nm_by_polarisation": {"along b": 1.99, "at 29° from a": 1.99, "at 45° from c": 2.05}, "birefringence_at_long_wavelengths": 0.052, "birefringence_at_589_nm": 0.066, "abbe_number": 16, "onset_of_direct_absorption_at_1_per_μm_eV": 3.99, "onset_above_band_gap_eV": 0.31, "onset_of_direct_absorption_at_10_per_μm_eV": 4.25, "direct_absorption_at_589_nm_per_μm": 0, "efficiency_of_an_ideal_solar_cell_0.5_μm_thick_by_direct_absorption_percent": 0.0}, "ground_state": {"method": "r²SCAN", "program": "dft", "energy_above_hull_meV_per_atom": 15, "magnetic_order": "none"}, "notes_on_the_results": {"notes": ["Every transition is moved up by 0.98 eV, which makes the least direct gap 3.78 eV, as in HSE06. The band gap in HSE06 is 3.68 eV, and without phonons nothing is absorbed between the two.", "The transition across r²SCAN's least direct gap, at the zone-boundary point k = (0.5, 0.5, −0.5), is forbidden or nearly so: its Kane energy 2|p|²/m is under 0.01 eV. The first transition at that point whose mean Kane energy is 1 eV or more lies 0.58 eV higher.", "Some polarisation reaches 1 per μm at 3.97 eV, and at 4.06 eV all of them do, a spread of 0.10 eV. The first polarisation lies at 45° from c and the last along b, 90° apart.", "Up to 11 eV, the mean ε₂, smoothed by 0.1 eV, has peaks of 10 at 4.9 eV, 2.8 at 6.2 eV, 2.3 at 8.3 eV and 2.6 at 9.8 eV.", "Spin–orbit coupling, which is left out, narrows the least direct gap by 0.06 eV, and may move the onsets by as much."]}, "run_times": {"this_property": ["HSE06 single point with band energies (12 atoms, 48 k-points, bands at 3 k-points): 19 s on 16 vCPUs (Intel Xeon).", "r²SCAN single point with independent-particle optics (12 atoms, 96 k-points, 48-point k-mesh for the optics, 96 bands, k·p interpolation between the k-points): 79 s on 4 vCPUs (Intel Xeon).", "r²SCAN single point with independent-particle optics (12 atoms, 96 k-points, 1 k-point for the optics, 27 empty bands): 18 s on 4 vCPUs (Intel Xeon).", "Together these used 12 vCPU-minutes."]}}